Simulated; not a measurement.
{"formula": "SrIn2Sn3", "space_group": "C2/c", "property": "Mössbauer parameters", "of": {"nucleus": "119Sn"}, "method": {"name": "r²SCAN", "program": "dft", "known_error": "In our tests its isomer shifts missed 27 measured ones by 0.12 mm/s on average, and its splittings were typically a quarter off, and too large for tin(II)."}, "notes": ["The parameters are for atoms at rest. Velocities are for the γ ray of 23.87 keV. The splitting has the sign of eQVzz, for the excited level's tabulated quadrupole moment Q of −132 mb (Stone, IAEA, INDC(NDS)-0833, 2021). A site's number counts its element's sites in the structure's order.", "The isomer shift is against CaSnO₃ or SnO₂, from the density at the nucleus by a straight line that is fitted to the measured shifts of 27 sites. How well it ranks similar crystals hasn't been tested.", "Spin–orbit coupling is left out, which can move the gradients at and beside In and Sn. In our tests it moved some heavy elements' by next to nothing, and Bi's in Bi₂Se₃ by over half.", "The remaining notes are on the crystal's structure and ground state.", "r²SCAN puts grey tin, the reference for Sn, about 0.1 eV per atom too far below white tin, the metal (against the real difference in Mehl et al., arXiv:2010.07168). So a metal's formation energy can be about 0.1 eV too high for each Sn atom, as our fit to measured intermetallics also finds, with a wide scatter. That changes its energy above the hull only where elemental Sn is a competing phase."], "caution": "The crystal's structure or ground state is in some doubt; see the notes after the results.", "structure": {"cell": {"a": 7.147, "b": 10.571, "c": 9.044, "beta": 89.74}, "sites": [["Sr", "4e", 0, 0.1358, 0.25], ["In", "8f", 0.1526, 0.1594, 0.8877], ["Sn", "4e", 0, 0.5729, 0.25], ["Sn", "8f", 0.2192, 0.3943, 0.4418]], "relaxed_in": "r²SCAN", "starting_structure": "a calculated one from the Alexandria database"}, "values": {"sites": {"Sn1": {"isomer_shift_mm_per_s": 2.54, "quadrupole_splitting_mm_per_s": 0.69, "Vzz_1e21_V_per_m2": -8.36, "asymmetry": 0.06, "Vzz_axis": "at 43° to its shortest bond (to Sn)"}, "Sn2": {"isomer_shift_mm_per_s": 2.44, "quadrupole_splitting_mm_per_s": 0.9, "Vzz_1e21_V_per_m2": -10.5, "asymmetry": 0.47, "Vzz_axis": "at 63° to its shortest bond (to Sn)"}}, "mean_isomer_shift_mm_per_s": 2.47}, "ground_state": {"method": "r²SCAN", "program": "dft", "energy_above_hull_meV_per_atom": 101, "magnetic_order": "none"}, "notes_on_the_results": {"notes": ["At Sn1, a coarser mesh of k-points changes the quadrupole splitting by 0.04 mm/s.", "By Löwdin's projections, Sn1's valence shell holds 1.51 s and 2.42 p electrons, of which the p orbital along the axis of Vzz holds 0.86 electrons, and the two across it 0.78 each on average; Sn2's valence shell holds 1.47 s and 2.54 p electrons, of which the p orbital along the axis of Vzz holds 0.95 electrons, and the two across it 0.80 each on average. These counts move charge from anions to cations, so they compare only between sites with like neighbours, and to about 0.03 electron. In our tests an imbalance of under 0.2 electron followed the gradient poorly. In a few test crystals an s electron was worth about +3.6 mm/s of shift, and a p electron −0.4.", "The remaining notes are on the crystal's structure and ground state.", "The crystal's relaxation moved far from the starting structure."]}, "run_times": {"this_property": ["r²SCAN single point with electric field gradients, 2 runs (12 atoms): 17 s (288 k-points) and 26 s (540 k-points) on 16 vCPUs (AMD EPYC).", "r²SCAN single point (12 atoms, 288 k-points): 22 s on 16 vCPUs (AMD EPYC).", "Together these used 17 vCPU-minutes."]}}